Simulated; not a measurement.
{"formula": "Ba5Pt2O9", "space_group": "P321", "property": "point defect", "of": {"defect": "interstitial O"}, "method": {"name": "DD-RSH-CAM supercell at one k-point, with the atoms held where r²SCAN left them after a search in PBEsol, and corrected for its size", "program": "VASP 6.6.1, with our DFT code for the band gap and the permittivities, and pydefect 0.10.1 for the correction"}, "notes": ["Charges from 0 to −2 were calculated, in a supercell of 96 atoms whose images lie 10.2 Å apart. There, at one mean-value k-point, away from Γ, VASP relaxed eleven defect structures with PBEsol, and then, with r²SCAN, the best at each charge that the defect held. A relaxation stops, often at its first step in the second functional, once it is predicted to gain under 4 meV more in the first or 8 meV in the second, and that gain is counted. One that runs out of steps may have up to 50 meV left. The size correction (after Kumagai and Oba) uses a static permittivity of 16.1 to 19.2 by axis.", "Each charge's spin was chosen at a k-point that splits degenerate levels, and in PBEsol unless another came close there, so a higher one may be the true one. Only its likeliest places were calculated, so a lower one may have been missed. Only the nearest neighbours are listed, so longer bonds may be left out.", "The remaining notes are on the crystal's structure and ground state.", "In our tests on compounds of Rh, Ir, Pd, Pt or Au with oxygen or a halogen, the gap in r²SCAN was typically 30 to 50% narrower than HSE06's, which may itself be too wide.", "With spin–orbit coupling a gap in r²SCAN is usually too narrow, so it needn't be nearer the real one than the gap without."], "caution": "Some of these results are doubtful; see the notes after them.", "structure": {"cell": {"a": 10.188, "c": 8.926}, "sites": [["Ba", "1a", 0, 0, 0], ["Ba", "2d", "1/3", "2/3", 0.2466], ["Ba", "3e", 0.6339, 0, 0], ["Ba", "3f", 0.6697, 0, 0.5], ["Ba", "6g", 0.0313, 0.3347, 0.7361], ["Pt", "2c", 0, 0, 0.3458], ["Pt", "2d", "1/3", "2/3", 0.5912], ["Pt", "2d", "1/3", "2/3", 0.9001], ["O", "3f", 0.1484, 0, 0.5], ["O", "6g", 0.0069, 0.8329, 0.2215], ["O", "6g", 0.1718, 0.6497, 0.7458], ["O", "6g", 0.1754, 0.4897, 0.0251], ["O", "6g", 0.1764, 0.4938, 0.4664]], "relaxed_in": "r²SCAN", "starting_structure": "a calculated one from the Materials Project"}, "values": {"host_band_gap_eV": 5.04, "stable_charges": [0, -1, -2], "further_charges_may_be_stable": true, "transition_levels": [{"charges": "0/-1", "above_valence_band_eV": 2.44, "below_conduction_band_eV": 2.6}, {"charges": "-1/-2", "above_valence_band_eV": 2.64, "below_conduction_band_eV": 2.41}]}, "ground_state": {"method": "r²SCAN", "program": "our DFT code", "energy_above_hull_meV_per_atom": 0, "magnetic_order": "none"}, "notes_on_the_results": {"notes": ["VASP then ran DD-RSH-CAM on four of the defect's structures and on the perfect cell, with the atoms held. Those are the states that were stable in r²SCAN or might become so, and the hybrid hasn't tested any other charge. The valence-band top is the perfect cell's highest level, moved by r²SCAN's step from its k-point to the true top, and the gap of 5.0 eV is DD-RSH-CAM's by our DFT code. These values leave out spin–orbit coupling, which narrows the ground state's gap by 0.12 eV. DD-RSH-CAM's share of exact exchange falls from 100% at short range to 22% at long range, which is the inverse of the crystal's electronic permittivity, and is half way between at 0.4 Å. Where a band edge is made of d levels whose shell isn't full, DD-RSH-CAM's gap can be far too wide: by 1 to 3 eV in the monoxides from MnO to NiO (Liu et al., 2020, J. Phys.: Condens. Matter 32, 015502). In our tests it is 0.7 eV too wide in TiO₂, whose shell is empty, and in LiCoO₂, whose cobalt has no moment, it is 6.5 eV where HSE06 gives 4.2.", "As the Fermi level rises through the gap, the defect's charge goes from 0 to −1, then −2. (0/−1) lies 2.44 eV above the valence-band top and 2.60 eV below the conduction-band bottom. (−1/−2) lies 2.64 eV above the valence-band top and 2.41 eV below the conduction-band bottom. No positive state was found to be stable in the gap.", "Counting from the valence-band top, the study from r²SCAN's energies, in HSE06's gap of 3.7 eV, has (0/−1) at 1.46 eV; (−1/−2) at 1.47 eV. That puts (0/−1) 2.22 eV and (−1/−2) 2.21 eV below HSE06's conduction-band bottom.", "At a charge of −2, it has 4 Ba at 2.35 to 2.77 Å and 2 O at 2.66 to 2.85 Å. At a charge of −1, with one unpaired electron and 76% of the atoms' spin on one O, it has 1 O at 2.37 Å and 4 Ba at 2.40 to 2.58 Å. At a charge of 0, it has 1 O at 1.49 Å.", "At a charge of 0, DD-RSH-CAM leaves a force of 1.8 eV/Å, net of any in the perfect cell, on an atom, so that state might gain up to some tenths of an eV by relaxing.", "No run was made at a positive charge, since the search stops where PBEsol shows no level of the defect's own for more holes, so such a state isn't ruled out.", "The charge −1 is stable by only 0.10 eV, which is within this method's error, so it may not be stable at all.", "The remaining notes are on the crystal's structure and ground state.", "The ground state's band edges weren't searched for again with spin–orbit coupling, so its gap with that may be too wide."], "on_the_method": {"known_error": "This sort of defect wasn't checked systematically, but donors' levels deeper than 0.1 eV were 0.4 eV from measured ones on average, and anion vacancies' 0.2 eV."}}, "run_times": {"this_property": ["Our DFT code, r²SCAN DFPT permittivity and Born charges with their ground state (48 atoms, 3×3×3 k-mesh, further k-points of its own for the field's response): 45 s on 16 vCPUs (AMD EPYC).", "Our DFT code, RPA@r²SCAN dielectric matrix at one q-point with its ground state (48 atoms, 1 k-point, 3,347 empty bands, 100 eV screening cutoff): 3.2 min on 16 vCPUs (AMD EPYC).", "Our DFT code, DD-RSH-CAM single point (48 atoms, 18 k-points): 6.7 min on 32 vCPUs (AMD EPYC).", "Our DFT code, DD-RSH-CAM's screened stand-in single point with band energies (48 atoms, 18 k-points, bands at 1 k-point): 7.5 min on 32 vCPUs (AMD EPYC).", "Our DFT code, r²SCAN single point (48 atoms, 18 k-points): 55 s on 4 vCPUs (AMD EPYC).", "Our DFT code, HSE06 single point with band energies (48 atoms, 18 k-points, bands at 1 k-point): 6.2 min on 32 vCPUs (AMD EPYC).", "Our DFT code, r²SCAN single point with band energies (48 atoms, 36 k-points, bands at 4 k-points): 20 s on 16 vCPUs (AMD EPYC).", "Our DFT code, r²SCAN DFPT Γ-point phonons, permittivity and Born charges with their ground state (48 atoms, 3×3×3 k-mesh, further k-points of its own for the field's response): 7.3 min on 16 vCPUs (AMD EPYC).", "pydefect, finite-size charge corrections, 18 runs: 2 to 9 s each on 4 vCPUs, summing to 62 s.", "Its runs, timed or not, include those on the perfect crystal, and the semilocal search for the defect's structures."]}}